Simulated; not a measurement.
{"film": "amorphous HfO₂", "guest": "Rb", "charge": "+1", "method": "Plane-wave PAW DFT in our DFT code, at Γ, in fixed periodic cells with one added atom of the guest. Many starts were proposed by a learned potential, and r²SCAN found every structure here, with a cutoff of 330 eV, coarse grids and a held total spin. Energies are single points at those structures, with a free spin and the program's search for lower electronic states, in r²SCAN, r²SCAN+rVV10 and PBEsol at 570 eV, and in HSE06 and DD-PBE0 at 510 eV. (The cutoffs are smooth, and the program's warnings quote their upper ends, 10% higher.) Another method may prefer another site, spin or path than r²SCAN's. DD-PBE0 is PBE0 with 1/ε∞ of exact exchange, here 0.23. A full shell with a wide gap was tested for a magnetic state only in r²SCAN. There is no spin–orbit coupling, and no thermal or zero-point term. A cell's highest filled and lowest empty Kohn–Sham levels are given where they lie at the guest, shifted for its images, which can put them outside the gap.", "cells": "The film is modelled by 6 periodic cells, with no surface, which were chosen from 12 for a low energy and a wide gap. First the learned potential PET-MAD-S 1.6 quenched them from the melt at a median rate of about 70 K/ps, with springs to keep hot anions from pairing. r²SCAN, in an earlier build of our DFT code, then aged each by keeping whichever of over 100 local disturbances lowered it, and r²SCAN+rVV10 relaxed it to zero stress. This record uses 4 of them.", "check_against_measurements": "This film and charge haven't been checked. In the method's main check, which it missed, singly charged ions' barriers in SiO₂ and As₂Se₃ were about a quarter too low. Six looser comparisons were from 56% too low to 31% too high, and four disputed or doubtful measurements were missed by factors of 2 to 9.", "known_errors": "Cells' barriers scatter by a median 21% of their mean. A missed chain leaves a barrier too high, and a missed site too low. Searched twice as hard from another seed, 11 barriers under 2.8 eV moved by a mean of 7% (37% at worst). Higher ones are usually too high: 11 moved by a mean of 12% (39% at worst), mostly downwards. The RPA, at r²SCAN's structures, differed from 113 full shells' barriers by a mean of 4%, and VASP's r²SCAN from 14 barriers by 1%. In cells four times as large, 9 barriers at charge +1 moved by a mean of 1.4%, and 3 other saddles weren't found again. Real films have rarer and deeper traps, and other defects, than a few small cells do.", "film_alone": {"atoms_in_a_cell": {"Hf": 36, "O": 72}, "density_g_per_cm3": 9.71, "r²SCAN_permittivity_at_Γ_as_a_median_of_three_cells": {"static": 19.0, "optical": 4.43}, "gap_at_Γ_eV": {"r²SCAN": 4.46, "r²SCAN+rVV10": 4.43, "PBEsol": 3.91, "HSE06": 5.57, "DD-PBE0": 6.14}}, "definitions": "A cell's barrier is the highest top on the lowest chain of hops found that takes the guest from its lowest site to a site at least 10 Å away, and counts from the lowest site. The search, in r²SCAN, pulled the guest from the low sites in many directions, ran elastic bands between some of them, converged the saddles that mattered, and relaxed to both sides of each. The other methods were run only at the first site and r²SCAN's one or two highest tops, so they can miss their own highest. It's that atom's own barrier, with no field and no other defect. The charge is the whole cell's, and the barrier has no correction for its images. The film's strain energy is that of its atoms as they stand, with the guest taken away, over the untouched film. Its lasting change compares the last site with the first, each emptied and relaxed. Two of the film's atoms count as bonded up to 0.33 Å over their covalent radii's sum, unless both are Si, Ge, B or P and they share two or more N, O or C neighbours. A bond is listed as broken or made only if their distance also changes by over 0.5 Å, and a metal's contacts with metals, Si or Ge aren't listed.", "this_charge's_mean_energy_over_the_stablest_at_mid-gap_eV": {"r²SCAN": 0.0, "HSE06": 0.0}, "mean_barrier_eV": {"r²SCAN": 5.35, "r²SCAN+rVV10": 5.36, "PBEsol": 4.89, "HSE06": 5.31, "DD-PBE0": 5.32}, "methods_spread_percent_of_r²SCAN's": 9, "methods_agree_on_the_cells'_order": false, "rates": {"about": "log₁₀ of the rate a second of such a move, from each method's mean barrier, with an assumed prefactor of 10¹³ a second, no field, and the film and the charge unchanged. An error of 0.2 eV is 1.5 powers of ten at 400 °C.", "100 °C": {"r²SCAN": -59.3, "r²SCAN+rVV10": -59.4, "PBEsol": -53.0, "HSE06": -58.7, "DD-PBE0": -58.9, "r²SCAN's_slowest_and_fastest_cells": [-66.4, -55.3]}, "400 °C": {"r²SCAN": -27.1, "r²SCAN+rVV10": -27.1, "PBEsol": -23.6, "HSE06": -26.8, "DD-PBE0": -26.8, "r²SCAN's_slowest_and_fastest_cells": [-31.0, -24.8]}}, "by_cell": {"cell 1": {"search": "7 paths that a learned potential proposed, 348 pulls and 15 bands met 106 sites and 47 converged saddles, in 14,780 force calls, of which the last 4,850 gained little or nothing.", "barrier_eV": {"r²SCAN": 5.05, "r²SCAN+rVV10": 5.05, "PBEsol": 4.66, "HSE06": 5.05, "DD-PBE0": 5.05}, "r²SCAN": {"lowest_site": {"film's_bonds_changed": {"broken": {"Hf–O": 4}, "made": {"Hf–O": 4}}, "neighbours_Å": "O 2.58, O 2.65, O 2.66, O 2.75, O 2.78, O 2.80, O 2.97, O 3.02, Hf 3.03, O 3.16, O 3.21, O 3.21, O 3.33", "guest's_Bader_charge_e": 0.8, "cell's_moment_μB": 0, "film's_strain_energy_eV": 1.2, "atoms_within_3.6_Å_of_the_guest_xyz": "O -1.19 -2.01 1.10; O 1.00 -0.83 -2.31; O 1.28 1.86 1.41; O 2.13 -0.96 1.44; O 0.44 2.06 -1.82; O -2.65 0.82 -0.35; O 0.91 -2.80 -0.37; O -0.83 2.89 0.31; Hf -1.62 2.11 -1.45; Hf 0.58 -1.96 2.30; O 3.11 0.19 -0.54; O -1.36 -2.20 -1.90; O -1.76 1.17 2.42; O -1.90 0.08 -2.73; Hf 2.62 -1.70 -1.33; Hf 1.18 3.30 -0.29; Hf -3.09 -1.16 -1.34"}, "highest_top": {"distance_from_the_lowest_site_Å": 6.9, "film's_bonds_changed_since_then": {"broken": {"Hf–O": 10}, "made": {"Hf–O": 10}}, "neighbours_Å": "O 2.51, O 2.53, O 2.61, O 2.65, O 2.73, O 2.74, Hf 2.80, O 2.84, O 2.89", "guest's_Bader_charge_e": 0.77, "cell's_moment_μB": 0, "film's_strain_energy_eV": 4.89, "atoms_within_3.6_Å_of_the_guest_xyz": "O -0.69 -1.69 -1.72; O -1.62 0.56 1.87; O 1.51 0.73 -2.00; O -1.33 2.22 -0.56; O -0.55 -2.42 1.14; O 1.16 2.47 0.25; Hf 0.67 -2.65 -0.59; O 2.36 -1.58 0.20; O 1.01 1.10 2.47; Hf -0.85 2.37 1.52; Hf 0.53 2.52 -1.81; Hf -2.21 -1.30 1.90; Hf 2.68 1.45 1.41; Hf 3.03 -0.58 -1.59"}, "hops": [{"top_eV": 4.71, "neighbours_at_the_top_Å": "O 2.27, O 2.44, O 2.48, Hf 2.73, O 2.75, O 2.88, O 3.01, O 3.22", "next_site_eV": 2.56, "neighbours_there_Å": "O 2.41, O 2.44, O 2.48, O 2.63, O 2.87, O 2.87, Hf 2.99, O 3.07, O 3.11", "guest_moves_Å": 4.5, "film's_largest_move_Å": 1.5, "lesser_sites_passed": 2}, {"top_eV": 4.05, "neighbours_at_the_top_Å": "O 2.32, O 2.44, O 2.46, O 2.61, O 2.97, Hf 3.03, O 3.20, O 3.28", "next_site_eV": 3.45, "neighbours_there_Å": "O 2.39, O 2.41, O 2.56, O 2.59, O 2.62, Hf 2.76, O 2.79, O 2.82, Hf 2.86, O 2.87, Hf 2.89, O 2.99", "guest_moves_Å": 2.5, "film's_largest_move_Å": 1.2}, {"top_eV": 4.89, "neighbours_at_the_top_Å": "O 2.32, O 2.39, O 2.64, O 2.71, O 2.73, O 2.76, O 2.79, O 2.92, Hf 2.96, O 3.03, Hf 3.03", "next_site_eV": 4.24, "neighbours_there_Å": "O 2.29, O 2.42, O 2.67, O 2.68, O 2.74, O 2.88, O 2.90, O 2.92, Hf 2.93, O 2.94", "guest_moves_Å": 0.4, "film's_largest_move_Å": 1.5, "lesser_sites_passed": 1}, {"top_eV": 5.05, "neighbours_at_the_top_Å": "O 2.51, O 2.53, O 2.61, O 2.65, O 2.73, O 2.74, Hf 2.80, O 2.84, O 2.89", "next_site_eV": 3.17, "neighbours_there_Å": "O 2.39, O 2.55, O 2.56, O 2.69, O 2.84, O 2.98, O 3.00, O 3.02, Hf 3.07, O 3.27", "guest_moves_Å": 3.7, "film's_largest_move_Å": 1.6, "lesser_sites_passed": 2}, {"top_eV": 3.71, "neighbours_at_the_top_Å": "O 2.29, O 2.39, O 2.57, O 2.59, O 2.69, O 2.71, O 2.78, Hf 2.82, O 3.24, O 3.37", "next_site_eV": 1.92, "neighbours_there_Å": "O 2.39, O 2.46, O 2.58, O 2.61, O 2.63, O 2.64, O 2.79, Hf 2.98, O 3.00, O 3.04", "guest_moves_Å": 3.4, "film's_largest_move_Å": 1.5, "lesser_sites_passed": 3}], "film's_bonds_changed_at_the_end": {"broken": {"Hf–O": 6}, "made": {"Hf–O": 7}}, "lasting_change_in_the_film_eV": -0.56}}, "cell 2": {"search": "8 paths that a learned potential proposed, 252 pulls and 8 bands met 123 sites and 38 converged saddles, in 13,032 force calls, of which the last 5,144 gained little or nothing.", "barrier_eV": {"r²SCAN": 5.88, "r²SCAN+rVV10": 5.91, "PBEsol": 5.64, "HSE06": 5.84, "DD-PBE0": 5.83}, "r²SCAN": {"lowest_site": {"film's_bonds_changed": {"broken": {"Hf–O": 20}, "made": {"Hf–O": 24}}, "neighbours_Å": "O 2.61, O 2.69, O 2.74, O 2.78, O 2.79, O 2.82, O 3.17, O 3.18, O 3.24, O 3.25, O 3.26", "guest's_Bader_charge_e": 0.82, "cell's_moment_μB": 0, "film's_strain_energy_eV": 0.31, "atoms_within_3.6_Å_of_the_guest_xyz": "O -2.16 0.10 -1.45; O -0.04 -2.47 1.07; O -1.01 0.06 2.54; O 2.26 -1.61 -0.15; O 1.72 0.04 -2.20; O -0.44 -2.20 -1.70; O -2.73 1.21 1.05; O 2.56 1.89 0.02; Hf -2.19 2.09 -1.16; O 2.84 -0.09 1.56; O 0.74 2.29 2.18; O -1.11 3.05 0.38; Hf -1.14 2.12 2.22; Hf 1.80 -2.07 1.90; Hf 3.27 0.13 -0.66; Hf 0.69 -1.40 -3.11"}, "highest_top": {"distance_from_the_lowest_site_Å": 6.5, "film's_bonds_changed_since_then": {"broken": {"Hf–O": 27}, "made": {"Hf–O": 23}}, "neighbours_Å": "O 2.33, O 2.39, O 2.44, O 2.50, O 2.50, O 2.71, O 2.98", "guest's_Bader_charge_e": 0.77, "cell's_moment_μB": 0, "film's_strain_energy_eV": 4.06, "atoms_within_3.6_Å_of_the_guest_xyz": "O 1.86 -0.93 -1.05; O -0.10 2.37 0.34; O -0.03 -2.35 0.62; O -1.24 0.06 -2.17; O -2.24 0.54 0.98; O -0.17 0.26 2.69; Hf -2.78 0.41 -0.86; O 0.97 1.97 -2.02; Hf -0.15 -1.79 2.52; Hf 2.28 2.28 -0.37; Hf 2.36 -2.33 0.17; Hf -0.23 2.40 2.30; Hf 1.83 -0.03 -2.80; O 1.92 -1.73 2.14"}, "hops": [{"top_eV": 4.36, "neighbours_at_the_top_Å": "O 2.38, O 2.43, O 2.51, O 2.55, O 2.56, O 2.74, Hf 2.77, O 2.78, O 3.23", "next_site_eV": 2.67, "neighbours_there_Å": "O 2.53, O 2.54, O 2.57, O 2.61, O 2.67, O 2.76, O 2.80, O 2.81, O 2.84, Hf 3.00, O 3.33", "guest_moves_Å": 3.2, "film's_largest_move_Å": 4.2, "lesser_sites_passed": 5}, {"top_eV": 3.97, "neighbours_at_the_top_Å": "O 2.40, O 2.46, O 2.55, O 2.58, O 2.60, O 2.63, O 2.85, O 3.37", "next_site_eV": 2.34, "neighbours_there_Å": "O 2.48, O 2.54, O 2.59, O 2.62, O 2.65, O 2.75, Hf 2.81, O 2.81, Hf 2.90, O 2.98, O 3.06", "guest_moves_Å": 3.8, "film's_largest_move_Å": 1.2, "lesser_sites_passed": 2}, {"top_eV": 5.88, "neighbours_at_the_top_Å": "O 2.33, O 2.39, O 2.44, O 2.50, O 2.50, O 2.71, O 2.98", "next_site_eV": 2.78, "neighbours_there_Å": "O 2.48, O 2.51, O 2.61, O 2.62, O 2.73, O 2.75, O 2.87, O 2.87, Hf 3.03, O 3.15, O 3.16", "guest_moves_Å": 6.0, "film's_largest_move_Å": 1.8, "lesser_sites_passed": 8}, {"top_eV": 4.72, "neighbours_at_the_top_Å": "O 2.31, O 2.54, O 2.63, O 2.67, O 2.67, O 2.74, O 2.85, O 2.86, Hf 3.06, Hf 3.12, Hf 3.16", "next_site_eV": 2.41, "neighbours_there_Å": "O 2.54, O 2.67, O 2.67, O 2.86, O 2.92, O 2.94, O 2.99, Hf 3.06, O 3.09, O 3.16, O 3.27", "guest_moves_Å": 1.9, "film's_largest_move_Å": 2.5, "lesser_sites_passed": 1}, {"top_eV": 4.91, "neighbours_at_the_top_Å": "O 2.37, O 2.60, O 2.61, O 2.62, O 2.69, O 2.72, O 2.83, O 2.96, Hf 3.05, O 3.15", "next_site_eV": 2.29, "neighbours_there_Å": "O 2.47, O 2.58, O 2.59, O 2.75, O 2.84, O 2.91, O 2.91, O 2.97, Hf 3.05, O 3.08, O 3.20", "guest_moves_Å": 2.1, "film's_largest_move_Å": 2.4, "lesser_sites_passed": 1}, {"top_eV": 5.62, "neighbours_at_the_top_Å": "O 2.42, O 2.48, O 2.54, O 2.62, O 2.66, O 2.67, O 2.73, Hf 2.85, O 2.90", "next_site_eV": 4.55, "neighbours_there_Å": "O 2.45, O 2.46, O 2.56, O 2.68, O 2.70, O 2.83, O 2.90, O 3.28", "guest_moves_Å": 2.6, "film's_largest_move_Å": 2.4, "lesser_sites_passed": 2}], "film's_bonds_changed_at_the_end": {"broken": {"Hf–O": 25}, "made": {"Hf–O": 24}}, "lasting_change_in_the_film_eV": 2.0}}, "cell 3": {"search": "5 paths that a learned potential proposed, 168 pulls and 12 bands met 75 sites and 25 converged saddles, in 8,834 force calls, of which the last 4,890 gained little or nothing.", "barrier_eV": {"r²SCAN": 5.24, "r²SCAN+rVV10": 5.24, "PBEsol": 4.69, "HSE06": 5.16, "DD-PBE0": 5.18}, "r²SCAN": {"lowest_site": {"film's_bonds_changed": "none", "neighbours_Å": "O 2.52, O 2.61, O 2.67, O 2.83, O 2.85, O 2.91, O 2.91, O 2.98", "guest's_Bader_charge_e": 0.82, "cell's_moment_μB": 0, "film's_strain_energy_eV": 0.51, "atoms_within_3.6_Å_of_the_guest_xyz": "O 0.63 -2.35 0.62; O 0.47 0.86 -2.42; O -1.95 -1.27 1.31; O -2.11 -0.68 -1.75; O 1.08 0.85 2.49; O -1.49 1.27 2.15; O 0.38 2.85 0.43; O 2.41 1.68 -0.52; Hf 0.83 2.59 -1.63; Hf 2.18 2.15 1.45; Hf -0.20 -2.24 2.57; O -1.27 2.66 -1.98; Hf -2.83 1.31 -1.73"}, "highest_top": {"distance_from_the_lowest_site_Å": 10.0, "film's_bonds_changed_since_then": {"broken": {"Hf–O": 3}, "made": {"Hf–O": 2}}, "neighbours_Å": "O 2.38, O 2.39, O 2.44, O 2.52, O 2.60, Hf 2.92, O 2.97, O 3.05, O 3.37", "guest's_Bader_charge_e": 0.76, "cell's_moment_μB": 0, "highest_filled_level": {"over_the_film's_valence_edge_eV": 0.21, "share_on_the_guest": 0.04}, "film's_strain_energy_eV": 3.96, "atoms_within_3.6_Å_of_the_guest_xyz": "O 2.01 0.95 0.86; O -1.70 1.30 1.08; O -0.67 0.66 -2.24; O -1.37 -1.69 1.27; O 2.28 -0.81 -0.94; Hf -1.56 -2.37 -0.69; O -0.02 -2.06 -2.14; O 0.95 2.61 -1.25; Hf 2.71 1.30 -1.12; O -0.19 0.83 3.21; Hf -2.72 -0.26 1.92; Hf 3.08 -0.92 1.01; O 1.50 -1.16 2.79; O 0.07 -3.40 -0.03; Hf -0.96 2.73 -1.91; Hf 1.73 1.47 2.72; Hf 0.31 -2.93 2.04; O 2.22 -2.73 0.73"}, "hops": [{"top_eV": 4.72, "neighbours_at_the_top_Å": "O 2.47, O 2.55, O 2.56, O 2.65, O 2.74, Hf 2.77, O 3.04, O 3.13", "next_site_eV": 4.46, "neighbours_there_Å": "O 2.43, O 2.59, O 2.59, O 2.62, O 2.63, O 2.75, O 3.23, O 3.29, O 3.33", "guest_moves_Å": 4.9, "film's_largest_move_Å": 1.8, "lesser_sites_passed": 3}, {"top_eV": 4.9, "neighbours_at_the_top_Å": "O 2.41, O 2.58, O 2.58, O 2.59, O 2.61, O 2.75, O 3.15, O 3.36, O 3.43", "next_site_eV": 1.79, "neighbours_there_Å": "O 2.48, O 2.49, O 2.51, O 2.69, O 2.75, O 2.80, O 2.80, O 2.91, Hf 3.15", "guest_moves_Å": 2.3, "film's_largest_move_Å": 1.9, "lesser_sites_passed": 2}, {"top_eV": 4.93, "neighbours_at_the_top_Å": "O 2.47, O 2.54, O 2.56, O 2.62, O 2.69, Hf 2.78, O 2.96, O 2.98, O 3.37", "next_site_eV": 3.5, "neighbours_there_Å": "O 2.53, O 2.53, O 2.70, O 2.73, O 2.82, O 2.91, Hf 3.01, O 3.05, O 3.37", "guest_moves_Å": 4.4, "film's_largest_move_Å": 2.2, "lesser_sites_passed": 2}, {"top_eV": 5.24, "neighbours_at_the_top_Å": "O 2.38, O 2.39, O 2.44, O 2.52, O 2.60, Hf 2.92, O 2.97, O 3.05, O 3.37", "next_site_eV": 3.26, "neighbours_there_Å": "O 2.44, O 2.45, O 2.47, O 2.51, O 2.81, O 2.89, O 2.98", "guest_moves_Å": 0.9, "film's_largest_move_Å": 2.9, "lesser_sites_passed": 3}, {"top_eV": 3.68, "neighbours_at_the_top_Å": "O 2.48, O 2.50, O 2.59, Hf 2.81, O 2.86, Hf 2.90, O 3.04, O 3.06, O 3.13, O 3.22, O 3.42", "next_site_eV": 3.29, "neighbours_there_Å": "O 2.44, O 2.53, O 2.58, O 2.61, O 2.63, O 2.75, O 2.82, O 3.12, O 3.19", "guest_moves_Å": 3.3, "film's_largest_move_Å": 0.5, "lesser_sites_passed": 1}, {"top_eV": 3.82, "neighbours_at_the_top_Å": "O 2.44, O 2.44, O 2.50, O 2.56, O 2.70, O 2.71, O 2.75, Hf 2.80, O 3.18, O 3.21", "next_site_eV": 2.93, "neighbours_there_Å": "O 2.43, O 2.50, O 2.65, Hf 2.80, O 2.83, O 2.89, O 2.92, O 2.92, O 2.94, O 2.94, O 2.96, O 3.26", "guest_moves_Å": 3.1, "film's_largest_move_Å": 1.5}], "film's_bonds_changed_at_the_end": {"broken": {"Hf–O": 2}, "made": {"Hf–O": 1}}, "lasting_change_in_the_film_eV": -0.08}}, "cell 4": {"search": "5 paths that a learned potential proposed, 196 pulls and 10 bands met 119 sites and 35 converged saddles, in 13,137 force calls, of which the last 5,199 gained little or nothing.", "barrier_eV": {"r²SCAN": 5.24, "r²SCAN+rVV10": 5.25, "PBEsol": 4.57, "HSE06": 5.19, "DD-PBE0": 5.23}, "r²SCAN": {"lowest_site": {"film's_bonds_changed": {"broken": {"Hf–O": 16}, "made": {"Hf–O": 18}}, "neighbours_Å": "O 2.60, O 2.65, O 2.76, O 2.88, O 2.94, O 2.97, O 3.02, Hf 3.08, O 3.19, O 3.39", "guest's_Bader_charge_e": 0.83, "cell's_moment_μB": 0, "film's_strain_energy_eV": 0.55, "atoms_within_3.6_Å_of_the_guest_xyz": "O -1.02 -1.69 1.69; O 1.28 -1.22 -1.97; O 0.60 2.62 0.63; O -1.36 -2.36 -0.94; O 2.58 1.24 -0.68; O -2.90 0.63 -0.09; O -0.30 1.59 -2.54; Hf 1.18 2.39 -1.55; O 1.00 0.64 2.96; O 1.21 -3.15 0.33; Hf -3.01 -1.18 1.19; O -2.20 0.31 2.65; Hf -0.03 -2.50 -2.48; O 3.35 -1.17 -0.03; Hf -0.60 -0.64 3.46"}, "highest_top": {"distance_from_the_lowest_site_Å": 5.3, "film's_bonds_changed_since_then": {"broken": {"Hf–O": 8}, "made": {"Hf–O": 8}}, "neighbours_Å": "O 2.38, O 2.56, O 2.60, O 2.62, O 2.62, O 2.67, Hf 2.78, O 3.38", "guest's_Bader_charge_e": 0.77, "cell's_moment_μB": 0, "film's_strain_energy_eV": 3.69, "atoms_within_3.6_Å_of_the_guest_xyz": "O 0.79 -0.15 2.24; O 0.75 -2.44 0.27; O -2.15 1.21 -0.83; O 1.11 -1.22 -2.03; O -1.83 -1.88 0.02; O 0.28 2.12 -1.60; Hf -0.84 2.65 0.08; Hf -0.54 -2.59 -1.63; O 0.20 2.61 1.84; Hf 2.72 0.32 1.87; O 3.26 -0.85 0.28; Hf -3.19 -0.58 -0.97; Hf 1.69 0.50 -2.90; Hf 0.78 -2.19 2.50"}, "hops": [{"top_eV": 3.85, "neighbours_at_the_top_Å": "O 2.53, O 2.58, O 2.58, O 2.59, O 2.69, O 2.79, O 2.95, O 3.00", "next_site_eV": 3.57, "neighbours_there_Å": "O 2.51, O 2.52, O 2.60, O 2.68, O 2.74, O 2.79, Hf 2.88, O 2.88, O 3.02, O 3.31", "guest_moves_Å": 3.9, "film's_largest_move_Å": 1.3, "lesser_sites_passed": 2}, {"top_eV": 3.85, "neighbours_at_the_top_Å": "O 2.48, O 2.54, O 2.60, O 2.72, O 2.74, O 2.76, O 2.83, Hf 2.89, O 3.10, O 3.14", "next_site_eV": 3.55, "neighbours_there_Å": "O 2.47, O 2.53, O 2.63, O 2.77, O 2.78, O 2.79, O 2.87, Hf 2.90, O 3.04, O 3.12", "guest_moves_Å": 0.1, "film's_largest_move_Å": 1.1}, {"top_eV": 5.24, "neighbours_at_the_top_Å": "O 2.38, O 2.56, O 2.60, O 2.62, O 2.62, O 2.67, Hf 2.78, O 3.38", "next_site_eV": 2.12, "neighbours_there_Å": "O 2.55, O 2.57, O 2.64, O 2.66, O 2.67, O 2.86, O 2.89, O 3.06, Hf 3.09, O 3.21, Hf 3.37", "guest_moves_Å": 4.1, "film's_largest_move_Å": 1.5, "lesser_sites_passed": 2}, {"top_eV": 3.38, "top_is": "the highest point of a pull or a band, as no saddle converged", "neighbours_at_the_top_Å": "O 2.36, O 2.45, O 2.73, O 2.87, O 2.93, O 2.98, O 3.06, O 3.43", "next_site_eV": 1.83, "neighbours_there_Å": "O 2.52, O 2.63, O 2.64, O 2.65, O 2.80, O 3.05, Hf 3.07, O 3.08, O 3.21, O 3.28, O 3.31, O 3.43", "guest_moves_Å": 0.4, "film's_largest_move_Å": 1.1}, {"top_eV": 2.49, "neighbours_at_the_top_Å": "O 2.42, O 2.57, O 2.66, O 2.67, O 2.70, O 3.05, Hf 3.07, O 3.25", "next_site_eV": 0.34, "neighbours_there_Å": "O 2.59, O 2.65, O 2.79, O 2.81, O 2.87, O 2.92, O 2.94, Hf 3.04, O 3.23, O 3.37", "guest_moves_Å": 4.7, "film's_largest_move_Å": 0.9, "lesser_sites_passed": 1}], "film's_bonds_changed_at_the_end": {"broken": {"Hf–O": 1}, "made": {"Hf–O": 1}}, "lasting_change_in_the_film_eV": 0.13}}}, "doubts": ["Some of these results are doubtful; see the notes after them."], "notes_on_the_results": {"doubts": ["In cell 1 the guest leaves the film damaged, so a lower way probably exists, which may be a collective one.", "In cell 2 the guest leaves the film damaged, so a lower way probably exists, which may be a collective one.", "In cell 2 a clearly lower chain also goes 10 Å, but was followed only as far as a shallow site, so the barrier may be too high.", "In cell 3 the guest leaves the film damaged, so a lower way probably exists, which may be a collective one."]}, "run_times": ["further relaxations at one charge, in r²SCAN at the searches' cutoff, in our DFT code, 4 runs (109 atoms): 50 to 77 s each on one H100.", "a stretch of the search for hops, in r²SCAN at the searches' cutoff, in our DFT code, 9 runs (109 atoms): 405 to 993 s each on one H100.", "searches for saddles and their ends with a learned potential, and not DFT, 8 runs (109 atoms): 368 to 1,064 s each on one shared H100.", "saddles from proposed paths, in r²SCAN at the searches' cutoff, in our DFT code, 4 runs (109 atoms): 125 to 249 s each on one H100.", "bands that could complete a lower chain, in r²SCAN at the searches' cutoff, in our DFT code, 4 runs (109 atoms): 27 to 55 s each on one H100.", "single points in r²SCAN, with the search for lower states, in our DFT code, 16 runs (108 to 109 atoms): 171 to 837 s each on 8 vCPUs (AMD EPYC 9755).", "single points in r²SCAN, then r²SCAN+rVV10, then PBEsol, with the search for lower states, in our DFT code, 9 runs (109 atoms): 174 to 241 s each on 8 vCPUs (AMD EPYC 9755).", "single points in HSE06, then DD-PBE0, with the search for lower states, in our DFT code, 9 runs (109 atoms): 18 to 26 s each on one H100.", "relaxations of the film with the guest taken out, in r²SCAN at the searches' cutoff, in our DFT code, 4 runs (108 atoms): 544 to 864 s each on 4 vCPUs (AMD EPYC 9755)."]}